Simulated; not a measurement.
{"formula": "TeO2", "space_group": "C2/c", "property": "point defect", "of": {"defect": "O vacancy"}, "method": {"name": "DD-RSH-CAM supercell at one k-point, with the atoms held where r²SCAN+rVV10 left them after a search in PBEsol, and corrected for its size", "program": "VASP 6.6.1, with our DFT code for the band gap and the permittivities, and pydefect 0.10.1 for the correction", "known_error": "Seven anion vacancies' levels were 0.2 eV from measured ones on average."}, "notes": ["Charges from +2 to −2 were calculated, in a supercell of 48 atoms whose images lie 9.5 Å apart. There, at one mean-value k-point, away from Γ, VASP relaxed eleven defect structures with PBEsol, and then, with r²SCAN+rVV10, the best at each charge that the defect held. A relaxation stops, often at its first step in the second functional, once it is predicted to gain under 4 meV more in the first or 8 meV in the second, and that gain is counted. One that runs out of steps may have up to 50 meV left. The size correction (after Kumagai and Oba) uses a static permittivity of 5 to 21 by axis.", "In our tests on nine oxides of Zn, Cd or main-group metals, DD-RSH-CAM's gap was always wider than the measured one, by 0.7 eV on average. So this gap may be too wide, and levels may lie nearer one edge or both than is given.", "The remaining notes are on the crystal's structure and ground state.", "The gap in r²SCAN+rVV10 is typically 20 to 30% too narrow, by our tests."], "caution": "Some of these results are doubtful; see the notes after them.", "values": {"host_band_gap_eV": 4.68, "stable_charges": [2, 0, -2], "further_charges_may_be_stable": true, "transition_levels": [{"charges": "+2/0", "above_valence_band_eV": 2.19, "below_conduction_band_eV": 2.49}, {"charges": "0/-2", "above_valence_band_eV": 3.84, "below_conduction_band_eV": 0.84}]}, "structure": {"cell": {"a": 7.236, "b": 4.925, "c": 5.256, "beta": 101}, "sites": [["Te", "4e", 0, 0.1785, 0.25], ["O", "8f", 0.1559, 0.0791, 0.6155]], "relaxed_in": "r²SCAN+rVV10", "starting_structure": "a calculated one from the Alexandria database"}, "ground_state": {"method": "r²SCAN+rVV10", "program": "our DFT code", "energy_above_hull_meV_per_atom": 11, "magnetic_order": "none"}, "notes_on_the_results": {"notes": ["VASP then ran DD-RSH-CAM on five of the defect's structures and on the perfect cell, with the atoms held. Those are the states that were stable in r²SCAN or might become so, and the hybrid hasn't tested any other charge. The valence-band top is the perfect cell's highest level, moved by r²SCAN's step from its k-point to the true top, and the gap of 4.7 eV is DD-RSH-CAM's by our DFT code. These values leave out spin–orbit coupling, which narrows the ground state's gap by 0.05 eV. DD-RSH-CAM's share of exact exchange falls from 100% at short range to 22% at long range, which is the inverse of the crystal's electronic permittivity, and is half way between at 0.4 Å.", "As the Fermi level rises through the gap, the defect's charge goes from +2 to 0, then −2. (+2/0) lies 2.19 eV above the valence-band top and 2.49 eV below the conduction-band bottom. It takes more than one electron at once, but there the charge +1 lies 0.08 eV higher, so near that a negative U isn't shown. (0/−2) lies 3.84 eV above the valence-band top and 0.84 eV below the conduction-band bottom. It takes more than one electron at once (negative U), and there the charge −1 lies 0.34 eV higher.", "Counting from the valence-band top, the study from r²SCAN+rVV10's energies, in HSE06's gap of 3.8 eV, has (+2/0) at 1.48 eV; (0/−2) at 3.01 eV. That puts (+2/0) 2.29 eV and (0/−2) 0.76 eV below HSE06's conduction-band bottom.", "At a charge of +2, its 2 nearest Te (at first 1.92 to 2.09 Å away) move by 0.2 to 0.6 Å outwards. At a charge of 0, its 2 nearest Te (at first 1.92 to 2.09 Å away) move by up to 0.1 Å outwards and 0.3 Å inwards. At a charge of −2, its 2 nearest Te (at first 1.92 to 2.09 Å away) move by up to 0.5 Å outwards and 0.2 Å inwards.", "At a charge of −2, DD-RSH-CAM leaves a force of 1.2 eV/Å, net of any in the perfect cell, on an atom, so that state might gain up to some tenths of an eV by relaxing.", "The remaining notes are on the crystal's structure and ground state.", "The crystal lies 11 meV per atom above another structure of this formula, a measured one (COD 1530871) in space group P4_32_12, whose strongest bonds, judged by their lengths, form a three-dimensional network."]}, "run_times": {"this_property": ["Our DFT code, r²SCAN DFPT permittivity and Born charges with their ground state (6 atoms, 128 k-points, further k-points of its own for the field's response): 8 s on 16 vCPUs (AMD EPYC).", "Our DFT code, RPA@r²SCAN dielectric matrix at one q-point with its ground state (6 atoms, 9 k-points, 825 empty bands, 150 eV screening cutoff): 13 s on 4 vCPUs (AMD EPYC).", "Our DFT code, DD-RSH-CAM single point (6 atoms, 75 k-points): 25 s on 16 vCPUs (AMD EPYC).", "Our DFT code, DD-RSH-CAM's screened stand-in single point with band energies (6 atoms, 75 k-points, bands at 4 k-points): 34 s on 16 vCPUs (AMD EPYC).", "Our DFT code, r²SCAN single point, 2 runs (6 atoms): 4 s (128 k-points) and 5 s (400 k-points) on 4 vCPUs (AMD EPYC).", "Our DFT code, r²SCAN single point with band energies, 3 runs (6 atoms, 128 k-points): from 5 s (bands at 58 k-points) to 10 s (bands at 180 k-points) on 4 vCPUs (AMD EPYC), summing to 20 s.", "Our DFT code, HSE06 single point with band energies (6 atoms, 75 k-points, bands at 4 k-points): 20 s on 16 vCPUs (AMD EPYC).", "Our DFT code, r²SCAN single point with band energies (6 atoms, 192 k-points, bands at 4 k-points): 8 s on 4 vCPUs (AMD EPYC).", "Our DFT code, r²SCAN DFPT Γ-point phonons, permittivity and Born charges with their ground state (6 atoms, 128 k-points, further k-points of its own for the field's response): 16 s on 16 vCPUs (AMD EPYC).", "pydefect, finite-size charge corrections, 17 runs: 2 to 3 s each on 4 vCPUs (AMD EPYC), summing to 44 s.", "Its runs, timed or not, include those on the perfect crystal, and the semilocal search for the defect's structures."]}}